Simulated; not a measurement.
{"formula": "PtCu3Zn6", "space_group": "P2_1/m", "property": "electric field gradients and quadrupole couplings", "method": {"name": "r²SCAN", "program": "dft", "known_error": "These runs use's own PAW data, which differ from the ground state's."}, "notes": ["The gradients are for atoms at rest. Vzz is the tensor's principal value of largest size. A coupling is the size of eQVzz/h, for the isotope's tabulated quadrupole moment Q (Stone, IAEA, INDC(NDS)-0833, 2021). A site's number counts its element's sites in the structure's order.", "Spin–orbit coupling is left out, which can move the gradients at and beside Pt. In our tests it moved some heavy elements' by next to nothing, and Bi's in Bi₂Se₃ by over half.", "We haven't compared a gradient at Pt with measurement, so the known error doesn't cover it."], "caution": "Some of these results are doubtful; see the notes after them.", "values": {"sites": {"Pt": {"Vzz_1e21_V_per_m2": 2.43, "asymmetry": 0.37, "Vzz_axis": "at 30° to its shortest bond (to Zn)"}, "Cu1": {"Vzz_1e21_V_per_m2": -1.21, "asymmetry": 0.8, "isotope": "63Cu", "quadrupole_coupling_size_MHz": 6.45, "highest_NQR_line_MHz": 3.55}, "Cu2": {"Vzz_1e21_V_per_m2": -1.2, "asymmetry": 0.92, "isotope": "63Cu", "quadrupole_coupling_size_MHz": 6.4, "highest_NQR_line_MHz": 3.63}, "Cu3": {"Vzz_1e21_V_per_m2": -1.95, "asymmetry": 0.29, "isotope": "63Cu", "quadrupole_coupling_size_MHz": 10.4, "highest_NQR_line_MHz": 5.25}, "Zn1": {"Vzz_1e21_V_per_m2": 1.07, "asymmetry": 0.53, "isotope": "67Zn", "quadrupole_coupling_size_MHz": 3.16, "highest_NQR_line_MHz": 0.903}, "Zn2": {"Vzz_1e21_V_per_m2": -3.17, "asymmetry": 0.08, "isotope": "67Zn", "quadrupole_coupling_size_MHz": 9.34, "highest_NQR_line_MHz": 2.8}, "Zn3": {"Vzz_1e21_V_per_m2": -1.32, "asymmetry": 0.61, "isotope": "67Zn", "quadrupole_coupling_size_MHz": 3.88, "highest_NQR_line_MHz": 1.1}, "Zn4": {"Vzz_1e21_V_per_m2": -3.73, "asymmetry": 0.22, "isotope": "67Zn", "quadrupole_coupling_size_MHz": 11.0, "highest_NQR_line_MHz": 3.27}, "Zn5": {"Vzz_1e21_V_per_m2": 2.22, "asymmetry": 0.62, "isotope": "67Zn", "quadrupole_coupling_size_MHz": 6.54, "highest_NQR_line_MHz": 1.84}, "Zn6": {"Vzz_1e21_V_per_m2": 2.3, "asymmetry": 0.76, "isotope": "67Zn", "quadrupole_coupling_size_MHz": 6.77, "highest_NQR_line_MHz": 1.86}}}, "structure": {"cell": {"a": 7.07, "b": 4.303, "c": 9.341, "beta": 112.15}, "sites": [["Pt", "2e", 0.1253, 0.25, 0.0839], ["Cu", "2e", 0.3114, 0.25, 0.8694], ["Cu", "2e", 0.7137, 0.25, 0.472], ["Cu", "2e", 0.9069, 0.25, 0.2761], ["Zn", "2e", 0.1079, 0.25, 0.5734], ["Zn", "2e", 0.3111, 0.25, 0.3806], ["Zn", "2e", 0.5056, 0.25, 0.6729], ["Zn", "2e", 0.5204, 0.25, 0.1738], ["Zn", "2e", 0.7137, 0.25, 0.9825], ["Zn", "2e", 0.9224, 0.25, 0.774]], "relaxed_in": "r²SCAN", "starting_structure": "a calculated one from the Alexandria database"}, "ground_state": {"method": "r²SCAN", "program": "dft", "energy_above_hull_meV_per_atom": 56, "magnetic_order": "none"}, "notes_on_the_results": {"notes": ["At Pt, a coarser mesh of k-points changes the gradient by 23%.", "By Löwdin's projections in the DFT code, Pt's d orbitals hold 9.36 electrons, and dxy + dx²−y² − (dxz + dyz)/2 − dz² is 0.00, with z along the axis of Vzz. These counts move charge from anions to cations, so they compare only between sites with like neighbours, and to about 0.03 electron. A positive imbalance makes Vzz more positive, but uneven p orbitals, which aren't counted, often outweigh it.", "The gradient at Pt is what is left of large parts that cancel.", "At Cu1, Cu2, Cu3, Zn1, Zn2, Zn3, Zn4, Zn5 and Zn6, a coarser mesh of k-points may change the gradient by up to a quarter, or by 0.04 × 10²¹ V/m² where it is small.", "Where the asymmetry is near 1, Vzz's sign and axis say little."]}, "run_times": {"this_property": ["r²SCAN single point with electric field gradients (20 atoms, 700 k-points): 94 s on 16 vCPUs (Intel Xeon).", "r²SCAN single point with electric field gradients on a coarser k-mesh as a check (20 atoms, 324 k-points): 3.9 min on 4 vCPUs (Intel Xeon).", "r²SCAN single point (20 atoms, 324 k-points): 80 s on 16 vCPUs (Intel Xeon).", "Together these used 62 vCPU-minutes."]}}